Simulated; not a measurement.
{"formula": "K8Au2O3", "space_group": "C2/m", "property": "orbital make-up of the electronic states", "method": {"name": "r²SCAN+rVV10, with Löwdin's projections of the states", "program": "our DFT code", "known_error": "In our tests on 61 crystals, our DFT code and VASP agreed within 0.05 eV on a centre and 1 point on a share nine times in ten, but another choice of orbitals often changes a share by 10 to 60% of itself, and typically moves a centre by 0.1 eV, or by 0.3 for an early metal's d and 0.7 for a metal's p."}, "notes": ["Our DFT code projects the states on free atoms' orbitals, made orthogonal by Löwdin's method, and our own script averages over energy, so counts and shares are approximate.", "A shell's centre is the mean energy of the middle 80% of its filled states, over all its element's atoms, and its marks are the means around their 10% and 90% points. Its count includes its share of the bonds, so a formally empty shell has one too.", "What a shell has below the lowest energy that is counted, as in the 2s bands of N, O and F, is left out, so its count can be short.", "Energies are from the valence-band top, and states are counted down to −12 eV, or −17 for K 3p. A shell may have gaps between its marks, so its centre is a mean and needn't be a level. Weight in a distant band can pull a mark far out, and the centre too.", "The shares of the highest filled and the lowest empty state are means over any states that are degenerate with them. Those within 0.3 eV can differ, since a flatter band nearby can outweigh that state.", "These states are calculated without spin–orbit coupling, which would split Au 5d.", "The remaining notes are on the crystal's structure and ground state.", "In our tests on compounds of Rh, Ir, Pd, Pt or Au with oxygen or a halogen, the gap in r²SCAN+rVV10 was typically 30 to 50% narrower than HSE06's, which may itself be too wide."], "caution": "Some of these results are doubtful; see the notes after them.", "values": {"filled_shells": {"K 3p": {"electrons_per_atom": 6.0, "centre_eV": -13.4, "lower_mark_eV": -13.8, "upper_mark_eV": -13.0}, "Au 5d": {"electrons_per_atom": 9.9, "centre_eV": -3.11, "lower_mark_eV": -3.2, "upper_mark_eV": -3.0}, "O 2p": {"electrons_per_atom": 5.3, "centre_eV": -0.23, "lower_mark_eV": -0.5, "upper_mark_eV": -0.1}}, "shares_within_0.3_eV_of_the_valence_band_top_percent": {"O 2p": 91, "the rest": 9}, "shares_within_0.3_eV_of_the_conduction_band_bottom_percent": {"O 2p": 8, "the rest": 91}, "shares_of_the_highest_filled_state_percent": {"O 2p": 94, "the rest": 6}, "shares_of_the_lowest_empty_state_percent": {"the rest": 100}}, "structure": {"cell": {"a": 15.382, "b": 8.084, "c": 6.9, "beta": 109.56}, "sites": [["K", "4i", 0.0879, 0, 0.3986], ["K", "4i", 0.3923, 0, 0.5059], ["K", "8j", 0.0929, 0.2161, 0.8832], ["Au", "4i", 0.2732, 0, 0.8322], ["O", "2a", 0, 0, 0], ["O", "4h", 0, 0.2579, 0.5]], "relaxed_in": "r²SCAN+rVV10", "starting_structure": "a calculated one from the Alexandria database"}, "ground_state": {"method": "r²SCAN+rVV10", "program": "our DFT code", "energy_above_hull_meV_per_atom": 83, "magnetic_order": "none"}, "notes_on_the_results": {"notes": ["The highest energy at which K 3p holds most of the states is −12.80 eV, and the next band begins 9.60 eV above that.", "The rest of the states lies in shells that aren't named, such as most elements' outer s, or in no orbital, as between the atoms. At the conduction-band bottom it is so large that the named shells are a poor description. Most metals' empty p shells aren't projected on, so their neighbours' counts and shares take in part of that weight."]}, "run_times": {"this_property": ["Our DFT code, r²SCAN+rVV10 single point with density of states (13 atoms, 4×4×4 k-mesh, 576-point k-mesh for the density of states): 42 s on 16 vCPUs (Intel Xeon)."]}}